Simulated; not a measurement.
{"formula": "BaCa2Zn2Si2", "space_group": "R-3m", "property": "electric field gradients and quadrupole couplings", "method": {"name": "r²SCAN", "program": "dft", "known_error": "In our tests on 74 crystals, 83 quadrupole couplings of various elements lay typically 10% from the measured ones, and within 25% four times in five, though small ones can be far off."}, "notes": ["The gradients are for atoms at rest. Vzz is the tensor's principal value of largest size. A coupling is the size of eQVzz/h, for the isotope's tabulated quadrupole moment Q (Stone, IAEA, INDC(NDS)-0833, 2021)."], "caution": "Some of these results are doubtful; see the notes after them.", "structure": {"cell": {"a": 4.435, "c": 29.979}, "sites": [["Ba", "3a", 0, 0, 0], ["Ca", "6c", 0, 0, 0.1341], ["Zn", "6c", 0, 0, 0.4171], ["Si", "6c", 0, 0, 0.2504]], "relaxed_in": "r²SCAN", "starting_structure": "a calculated one from the Alexandria database"}, "values": {"sites": {"Ba": {"Vzz_1e21_V_per_m2": -5.85, "asymmetry": 0.0, "isotope": "137Ba", "quadrupole_coupling_size_MHz": 33.4, "highest_NQR_line_MHz": 16.7}, "Ca": {"Vzz_1e21_V_per_m2": 2.09, "asymmetry": 0.0, "isotope": "43Ca", "quadrupole_coupling_size_MHz": 2.06, "highest_NQR_line_MHz": 0.441}, "Zn": {"Vzz_1e21_V_per_m2": 5.2, "asymmetry": 0.0, "Vzz_axis": "along c", "isotope": "67Zn", "quadrupole_coupling_size_MHz": 15.3, "highest_NQR_line_MHz": 4.6}, "Si": {"Vzz_1e21_V_per_m2": -1.43, "asymmetry": 0.0}}}, "ground_state": {"method": "r²SCAN", "program": "dft", "energy_above_hull_meV_per_atom": 104, "magnetic_order": "none"}, "notes_on_the_results": {"notes": ["At Ba, Ca and Si, a coarser mesh of k-points may change the gradient by up to a quarter, or by 0.04 × 10²¹ V/m² where it is small."]}, "run_times": {"this_property": ["r²SCAN single point with electric field gradients, 2 runs (7 atoms): 14 s (1,372 k-points) and 19 s (2,700 k-points) on 16 vCPUs (Intel Xeon)."]}}